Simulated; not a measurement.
{"formula": "KHF2", "space_group": "I4/mcm", "property": "relaxed structure and ground state", "method": {"name": "revPBE+D3", "program": "dft", "in_general": "The crystal is relaxed with density functional theory in a plane-wave PAW code, using revPBE+D3, with spin. That is revPBE, a GGA functional, with the D3(BJ) correction for dispersion forces. DFT starts from a learned potential's guess (PET-MAD or PET-OMat) where that lies near the starting structure, and from the starting structure too where the guess goes far. A few collinear magnetic orders are tried wherever a moment survives, and the relaxation keeps the starting symmetry unless such an order lowers it. All this is at 0 K, for perfectly ordered crystals, without zero-point energy, spin–orbit coupling or a Hubbard U."}, "values": {"volume_Å3_per_atom": 14.33, "density_g_per_cm3": 2.26, "formation_energy_eV_per_atom": -2.304, "band_gap_eV": 7.21, "least_direct_gap_eV": 7.26, "magnetic_order": "none"}, "structure": {"cell": {"a": 5.752, "c": 6.931}, "sites": [["K", "4a", 0, 0, 0.25], ["H", "4d", 0, 0.5, 0], ["F", "8h", 0.1412, 0.6412, 0]], "relaxed_in": "revPBE+D3", "starting_structure": "a measured one from the Crystallography Open Database", "before_relaxation": {"space_group": "I4/mcm", "cell": {"a": 5.67, "c": 6.81}, "sites": [["K", "4a", 0, 0, 0.25], ["H", "4d", 0, 0.5, 0], ["F", "8h", 0.1408, 0.6408, 0]]}}, "measured": ["Measured at an unlisted temperature: a = 5.670 Å and c = 6.810 Å (Peterson and Levy, The Journal of Chemical Physics, 1952; COD 1009029). The relaxed volume is 4.7% larger. In the measured cell, the relaxed fractional coordinates put every atom within 0.01 Å of its measured place."], "notes_on_the_results": {"notes": ["Relaxed KHF₂: space group I4/mcm, 8 atoms in the primitive cell, 14.33 Å³ per atom, 2.26 g/cm³", "Neighbours: K has 8 F at 2.81 Å [KF₈ square antiprism]. H has 2 F at 1.15 Å (180° apart). F has 1 H at 1.15 Å and 4 K at 2.81 Å. The shortest K–K distance is 3.47 Å.", "Formation energy: −2.304 eV per atom, from bcc K (space group Im-3m), H₂ molecules and F₂ molecules.", "Magnetism: no moments survive from a start with parallel spins.", "Band gap (revPBE+D3): 7.21 eV, indirect, from the zone-boundary point k = (0, 0, 1) to Γ. The least direct gap is 7.26 eV, at Γ. Here k is in the reciprocal axes of the conventional cell."]}, "run_times": {"this_calculation": ["revPBE+D3 single point, 2 runs (8 atoms): 2 s (7×7×7 k-mesh) and 3 s (5×5×5 k-mesh, spin-polarised) on 4 vCPUs (AMD EPYC).", "revPBE+D3 relaxation (8 atoms, 5×5×5 k-mesh, 5 steps): 5 s on 4 vCPUs (AMD EPYC).", "revPBE+D3 single point with band energies, 2 runs (8 atoms, 72 k-points): 1 s (bands at 16 k-points) and 2 s (bands at 62 k-points) on 4 vCPUs (AMD EPYC).", "s-dftd3, D3 dispersion energies at several volumes (8 atoms): 1 s on 4 vCPUs (AMD EPYC).", "Together these used 56 vCPU-seconds."]}}